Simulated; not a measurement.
{"subject": "A step of wet etching: the Si–N bond of Si(OH)₃–NHSiH₃, attacked in water by F⁻, with 2 further water molecules", "context": "The cluster is a free molecule that stands for one site of silicon nitride, with no lattice to hold it. The etchant is met in ammonium fluoride and buffered HF. Clusters and etchants are crossed systematically, so this needn't be a workable etch, and one step's rate isn't a film's etch rate.", "cluster_smiles": "O[Si:1](O)(O)[NH:2][SiH3]", "etchant_smiles": "[F-:3]", "numbered_atoms": "1 is the centre, 2 leaves it, and 3 or an atom like it attacks. Protons on N, O, S and halogens are free to move, so the names are of the starting forms.", "total_charge": -1, "method": {"search": "A learned potential (OrbMol-v2), with a correction for the solvent that we fitted to DFT, searched at random for the complexes, intermediates and saddles, with protons passing directly or by way of the other molecules. It kept only paths on which the named etchant breaks the named bond, though a water may bind the centre too, and which leave the cluster's other bonds whole. So an attack by another of the molecules, on another bond or on a capping group may be faster. Most of that search ran on a quicker network that we taught to copy the potential, which then refined the lowest. All structures are closed shells, so no path by way of radicals, or of the solid's own electrons and holes, was searched.", "structures_and_vibrations": "B3LYP-D4 in PySCF, in a C-PCM continuum of water with SMD's radii (but at least 2 Å for metals), then converged the lowest candidates, followed each saddle downhill to both its ends by relaxations in short steps, and gave the vibrations, by differences of its forces. Its basis is def2-SVP on H to F, and def2-TZVP on heavier atoms without the main groups' f functions, with diffuse functions on N, chalcogens and halogens. Every structure, vibration and energy here is from DFT or beyond. ", "energies": "Final energies are single points by PySCF, in the def2-TZVPD basis with density fitting, in SMD's continuum of water at 25 °C, with SMD18's radii for Br and I and at least 2 Å for each metal. Elements past Kr have def2's scalar-relativistic core potentials, and there is no other relativity, no spin–orbit coupling and no counterpoise correction. The second continuum is C-PCM, with 1.2 times the van der Waals radii (1.32 Å for H, and at least 2.4 Å for metals) and no surface tensions. The values in a vacuum are on the same structures. There most ions with two or more negative charges don't bind their last electrons, which only the basis holds in. CCSD(T) is a composite estimate of its basis limit in a vacuum, with ωB97M-V's solvation energy added: Hartree–Fock in quadruple zeta, MP2's correlation extrapolated from triple and quadruple zeta (both by PySCF), and Psi4's DLPNO-CCSD(T) less its local MP2 in triple zeta, with its normal cut-offs, but for a tight one on pairs and looser ones on triples. The bases are jun-cc-pV(n+d)Z for H, B to F and Al to Cl, cc-pwCVnZ for the d block, and aug-cc-pwCVnZ less its highest diffuse shell for the heavier p block, with core potentials from Cu on. The d block's outer cores and the heavier p block's d shells are correlated, and other cores are frozen. On 14 small reactions of ours, the local approximation was 0.014 eV (0.6% of their mean size) from canonical CCSD(T) on average, and at most 0.04 eV (3%), and bound every complex a little too weakly.", "charges_and_bond_orders": "Charges, Wiberg's bond orders (both in intrinsic atomic orbitals) and frontier levels are ωB97M-V's in SMD. Atoms are numbered by their lines in that point's own structure, and angles are in degrees.", "free_energies": "A free energy adds to each method's energy the zero-point and thermal terms of a rigid rotor and harmonic oscillator, with Grimme's free-rotor entropy for soft modes, at 1 mol/L. Each state is the lowest arrangement that was found for it, with no symmetry number or entropy of conformers, so values are for one bond. Changes of conformer and of hydrogen bonds, the moves of protons away from an intermediate's centre or within the reactants' and products' complexes, and a metal's uptake of water are all taken to be fast.", "barriers_and_rates": "The barrier is the largest rise in free energy along the path, from the separate reactants, their complex, or any intermediate that is reached before that rise's top. B3LYP-D4, with estimated thermal terms, judges which minima off the path are so reached. But where such a minimum seemed deep enough to raise the barrier, and its way in lay within about 30 kJ/mol of that top, ωB97M-V at 25 °C settles it for all methods. Every method's barrier is along the path that is lowest by ωB97M-V, which needn't be its own lowest. Rates are Eyring's, with no tunnelling or recrossing. The continuum is that of pure water at 25 °C at every temperature, which is a rough stand-in for a hot or concentrated bath, and its own entropy is counted in the energy. Bringing molecules together costs a gas's entropy here, so a barrier from the separate reactants probably grows too fast with temperature, by roughly 15 kJ/mol in 100 K, and these rates give no reliable activation energy."}, "known_errors": "These calculations missed their check against measurements, in every method. On 31 measured rates of molecules in water, ωB97M-V's barriers are 13 kJ/mol (17%) off on average, which is over a hundredfold in rate. It orders 49 of 53 clearly different pairs of molecules' rates rightly, but its differences are about as far off as the measured ones are large. Against 19 etch rates of Si, Ge and their compounds, each taken as one site's barrier, it's 27 kJ/mol (30%) off, and orders only 16 of 21 clear pairs rightly, so it doesn't predict selectivities. Its 22 activation energies are 30 kJ/mol (51%) too low on average. No molecule tested an oxidation, fluoride's attack on Si, or any bond of Si or Ge but Si–O, and nothing tested HfO₂, ZrO₂, a low-k film or any III–V compound but AlN. For Si–N bonds, ωB97M-V's barriers are 38 kJ/mol (40%) too low on average against six etch rates of silicon nitride, and they wrongly make it faster than silica in dilute HF. In our own tests, three new searches in place of the one, with an earlier and less thorough way of following them up, moved 102 barriers by 4 kJ/mol (6%) on average, 13 of them by over 10, and by at most 26. Converging and vibrating the structures again in a triple-zeta basis on every atom moved 21 smaller cases' barriers by 1.2 kJ/mol (1.4%) on average, and by at most 4. The forces leave out the grid's response. Adding it, on a finer grid, moved 34 structures' free energies by 0.3 kJ/mol on average (0.4% of a typical barrier), and by at most 3.", "separate_reactants": {"about": "The zero of every level is the cluster alone at 1 mol/L, and the etchant together with its waters at 1 mol/L, each in the continuum.", "cluster": {"centre": "Si2", "centre's_charge": 1.91, "centre's_neighbours": [{"atoms": "Si2–N5", "group": "NH(Si), which leaves", "length_ang": 1.702, "bond_order": 0.78, "charge": -1.22, "hydrogen_bonds_accepted": 0}, {"atoms": "Si2–O1", "group": "OH", "length_ang": 1.643, "bond_order": 0.74, "charge": -0.91, "hydrogen_bonds_accepted": 0, "angle_from_the_leaving_atom": 114}, {"atoms": "Si2–O3", "group": "OH", "length_ang": 1.643, "bond_order": 0.74, "charge": -0.91, "hydrogen_bonds_accepted": 0, "angle_from_the_leaving_atom": 103}, {"atoms": "Si2–O4", "group": "OH", "length_ang": 1.643, "bond_order": 0.74, "charge": -0.91, "hydrogen_bonds_accepted": 0, "angle_from_the_leaving_atom": 115}], "highest_filled_eV": -9.897, "lowest_empty_eV": 0.642}, "etchant_with_its_waters": {"molecules": "F⁻ + 2 H₂O", "highest_filled_eV": -10.877, "imaginary_modes_counted_as_real_per_cm": ["32i"]}}, "mechanism": "associative: the centre takes a new group, and the bond breaks afterwards", "lowest_path_found": [{"point": "the reactants' complex", "molecules": "Si₂H₇NO₃ + F⁻ + 2 H₂O", "free_energy_at_25_C_kJ_per_mol": {"ωB97M-V": -0.4, "PBE0-D3(BJ)": -3.8, "r²SCAN-D4": -9.4, "LC-ωPBE-D3(BJ)": 4.8, "CCSD(T)": 1.7, "ωB97M-V in C-PCM": -6.0}, "energy_without_thermal_terms_by_ωB97M-V_kJ_per_mol": -66.6, "centre": "Si2", "centre's_charge": 1.88, "centre's_neighbours": [{"atoms": "Si2–N5", "group": "NH(Si), which leaves", "length_ang": 1.707, "bond_order": 0.78, "charge": -1.21, "hydrogen_bonds_accepted": 0}, {"atoms": "Si2–O1", "group": "OH", "length_ang": 1.646, "bond_order": 0.74, "charge": -0.95, "hydrogen_bonds_accepted": 0, "angle_from_the_leaving_atom": 105}, {"atoms": "Si2–O3", "group": "OH", "length_ang": 1.645, "bond_order": 0.75, "charge": -0.95, "hydrogen_bonds_accepted": 0, "angle_from_the_leaving_atom": 108}, {"atoms": "Si2–O4", "group": "OH", "length_ang": 1.643, "bond_order": 0.76, "charge": -0.96, "hydrogen_bonds_accepted": 0, "angle_from_the_leaving_atom": 112}]}, {"point": "saddle 1", "what": "Between the two ends of its descents, Si2–F7 forms.", "unstable_mode_per_cm": "119i", "that_mode_mostly_changes": ["Si2–F7"], "free_energy_at_25_C_kJ_per_mol": {"ωB97M-V": 11.6, "PBE0-D3(BJ)": 20.9, "r²SCAN-D4": 11.4, "LC-ωPBE-D3(BJ)": 21.1, "CCSD(T)": 15.3, "ωB97M-V in C-PCM": 18.1}, "energy_without_thermal_terms_by_ωB97M-V_kJ_per_mol": -46.7, "centre": "Si2", "centre's_charge": 1.87, "centre's_neighbours": [{"atoms": "Si2–N5", "group": "NH(Si), which leaves", "length_ang": 1.715, "bond_order": 0.76, "charge": -1.2, "hydrogen_bonds_accepted": 0}, {"atoms": "Si2–O1", "group": "OH", "length_ang": 1.681, "bond_order": 0.67, "charge": -0.94, "hydrogen_bonds_accepted": 0, "angle_from_the_leaving_atom": 98}, {"atoms": "Si2–O3", "group": "OH", "length_ang": 1.664, "bond_order": 0.71, "charge": -0.92, "hydrogen_bonds_accepted": 0, "angle_from_the_leaving_atom": 120}, {"atoms": "Si2–O4", "group": "OH", "length_ang": 1.664, "bond_order": 0.71, "charge": -0.93, "hydrogen_bonds_accepted": 0, "angle_from_the_leaving_atom": 119}, {"atoms": "Si2–F7", "group": "F", "length_ang": 2.232, "bond_order": 0.19, "charge": -0.64, "hydrogen_bonds_accepted": 2, "angle_from_the_leaving_atom": 80}]}, {"point": "intermediate 1", "what": "an adduct", "molecules": "Si₂H₇NO₃F⁻ + 2 H₂O", "free_energy_at_25_C_kJ_per_mol": {"ωB97M-V": 9.8, "PBE0-D3(BJ)": 16.1, "r²SCAN-D4": 7.2, "LC-ωPBE-D3(BJ)": 18.9, "CCSD(T)": 9.8, "ωB97M-V in C-PCM": 7.8}, "energy_without_thermal_terms_by_ωB97M-V_kJ_per_mol": -62.6, "centre": "Si2", "centre's_charge": 1.86, "centre's_neighbours": [{"atoms": "Si2–N5", "group": "NH(Si), which leaves", "length_ang": 1.737, "bond_order": 0.73, "charge": -1.19, "hydrogen_bonds_accepted": 0}, {"atoms": "Si2–O1", "group": "OH", "length_ang": 1.752, "bond_order": 0.56, "charge": -0.91, "hydrogen_bonds_accepted": 1, "angle_from_the_leaving_atom": 91}, {"atoms": "Si2–O3", "group": "OH", "length_ang": 1.703, "bond_order": 0.65, "charge": -0.9, "hydrogen_bonds_accepted": 1, "angle_from_the_leaving_atom": 121}, {"atoms": "Si2–O4", "group": "OH", "length_ang": 1.691, "bond_order": 0.69, "charge": -0.93, "hydrogen_bonds_accepted": 0, "angle_from_the_leaving_atom": 123}, {"atoms": "Si2–F7", "group": "F", "length_ang": 1.783, "bond_order": 0.43, "charge": -0.66, "hydrogen_bonds_accepted": 0, "angle_from_the_leaving_atom": 88}]}, {"point": "saddle 2", "what": "Between the two ends of its descents, H19 moves from O9 to N5.", "unstable_mode_per_cm": "960i", "that_mode_mostly_changes": ["O9–H19", "N5–H19"], "free_energy_at_25_C_kJ_per_mol": {"ωB97M-V": 50.2, "PBE0-D3(BJ)": 46.4, "r²SCAN-D4": 36.0, "LC-ωPBE-D3(BJ)": 53.3, "CCSD(T)": 51.5, "ωB97M-V in C-PCM": 49.0}, "energy_without_thermal_terms_by_ωB97M-V_kJ_per_mol": -12.4, "centre": "Si2", "centre's_charge": 1.88, "centre's_neighbours": [{"atoms": "Si2–N5", "group": "NH₂(Si), which leaves", "length_ang": 1.919, "bond_order": 0.48, "charge": -1.06, "hydrogen_bonds_accepted": 0}, {"atoms": "Si2–O1", "group": "OH", "length_ang": 1.671, "bond_order": 0.71, "charge": -0.95, "hydrogen_bonds_accepted": 0, "angle_from_the_leaving_atom": 93}, {"atoms": "Si2–O3", "group": "OH", "length_ang": 1.683, "bond_order": 0.68, "charge": -0.92, "hydrogen_bonds_accepted": 0, "angle_from_the_leaving_atom": 88}, {"atoms": "Si2–O4", "group": "OH", "length_ang": 1.686, "bond_order": 0.69, "charge": -0.93, "hydrogen_bonds_accepted": 0, "angle_from_the_leaving_atom": 88}, {"atoms": "Si2–F7", "group": "F", "length_ang": 1.735, "bond_order": 0.48, "charge": -0.66, "hydrogen_bonds_accepted": 0, "angle_from_the_leaving_atom": 177}], "other_changing_bonds": [{"atoms": "N5–H19", "length_ang": 1.244, "bond_order": 0.48}, {"atoms": "O9–H19", "length_ang": 1.274, "bond_order": 0.38}]}, {"point": "intermediate 2", "what": "an adduct", "molecules": "Si₂H₈NO₃F + OH⁻ + H₂O", "free_energy_at_25_C_kJ_per_mol": {"ωB97M-V": 48.9, "PBE0-D3(BJ)": 50.2, "r²SCAN-D4": 40.0, "LC-ωPBE-D3(BJ)": 55.2, "CCSD(T)": 50.6, "ωB97M-V in C-PCM": 49.1}, "energy_without_thermal_terms_by_ωB97M-V_kJ_per_mol": -23.4, "centre": "Si2", "centre's_charge": 1.89, "centre's_neighbours": [{"atoms": "Si2–N5", "group": "NH₂(Si), which leaves", "length_ang": 2.0, "bond_order": 0.4, "charge": -0.97, "hydrogen_bonds_accepted": 0}, {"atoms": "Si2–O1", "group": "OH", "length_ang": 1.676, "bond_order": 0.7, "charge": -0.93, "hydrogen_bonds_accepted": 0, "angle_from_the_leaving_atom": 86}, {"atoms": "Si2–O3", "group": "OH", "length_ang": 1.65, "bond_order": 0.76, "charge": -0.97, "hydrogen_bonds_accepted": 0, "angle_from_the_leaving_atom": 91}, {"atoms": "Si2–O4", "group": "OH", "length_ang": 1.683, "bond_order": 0.66, "charge": -0.89, "hydrogen_bonds_accepted": 1, "angle_from_the_leaving_atom": 86}, {"atoms": "Si2–F7", "group": "F", "length_ang": 1.711, "bond_order": 0.51, "charge": -0.65, "hydrogen_bonds_accepted": 0, "angle_from_the_leaving_atom": 176}]}, {"point": "saddle 3", "what": "Between the two ends of its descents, H11 moves from O3 to O9.", "unstable_mode_per_cm": "698i", "that_mode_mostly_changes": ["O9–H11", "O3–H11"], "free_energy_at_25_C_kJ_per_mol": {"ωB97M-V": 47.1, "PBE0-D3(BJ)": 48.3, "r²SCAN-D4": 35.4, "LC-ωPBE-D3(BJ)": 53.2, "CCSD(T)": 51.5, "ωB97M-V in C-PCM": 51.4}, "energy_without_thermal_terms_by_ωB97M-V_kJ_per_mol": -19.6, "note": "By ωB97M-V, with the thermal terms, it lies under a neighbouring minimum, and so is no barrier from that side.", "centre": "Si2", "centre's_charge": 1.88, "centre's_neighbours": [{"atoms": "Si2–N5", "group": "NH₂(Si), which leaves", "length_ang": 2.076, "bond_order": 0.34, "charge": -0.95, "hydrogen_bonds_accepted": 0}, {"atoms": "Si2–O1", "group": "OH", "length_ang": 1.679, "bond_order": 0.69, "charge": -0.93, "hydrogen_bonds_accepted": 0, "angle_from_the_leaving_atom": 84}, {"atoms": "Si2–O3", "group": "OH", "length_ang": 1.618, "bond_order": 0.85, "charge": -1.04, "hydrogen_bonds_accepted": 0, "angle_from_the_leaving_atom": 91}, {"atoms": "Si2–O4", "group": "OH", "length_ang": 1.688, "bond_order": 0.65, "charge": -0.9, "hydrogen_bonds_accepted": 1, "angle_from_the_leaving_atom": 84}, {"atoms": "Si2–F7", "group": "F", "length_ang": 1.714, "bond_order": 0.51, "charge": -0.65, "hydrogen_bonds_accepted": 0, "angle_from_the_leaving_atom": 172}], "other_changing_bonds": [{"atoms": "O3–H11", "length_ang": 1.162, "bond_order": 0.47}, {"atoms": "O9–H11", "length_ang": 1.27, "bond_order": 0.39}]}, {"point": "intermediate 3", "what": "an adduct", "molecules": "Si₂H₇NO₃F⁻ + 2 H₂O", "free_energy_at_25_C_kJ_per_mol": {"ωB97M-V": 33.6, "PBE0-D3(BJ)": 38.3, "r²SCAN-D4": 27.3, "LC-ωPBE-D3(BJ)": 40.4, "CCSD(T)": 35.9, "ωB97M-V in C-PCM": 37.9}, "energy_without_thermal_terms_by_ωB97M-V_kJ_per_mol": -31.4, "centre": "Si2", "centre's_charge": 1.86, "centre's_neighbours": [{"atoms": "Si2–N5", "group": "NH₂(Si), which leaves", "length_ang": 2.098, "bond_order": 0.32, "charge": -0.94, "hydrogen_bonds_accepted": 0}, {"atoms": "Si2–O1", "group": "O", "length_ang": 1.599, "bond_order": 0.92, "charge": -1.08, "hydrogen_bonds_accepted": 2, "angle_from_the_leaving_atom": 91}, {"atoms": "Si2–O3", "group": "OH", "length_ang": 1.688, "bond_order": 0.66, "charge": -0.93, "hydrogen_bonds_accepted": 0, "angle_from_the_leaving_atom": 83}, {"atoms": "Si2–O4", "group": "OH", "length_ang": 1.688, "bond_order": 0.67, "charge": -0.94, "hydrogen_bonds_accepted": 0, "angle_from_the_leaving_atom": 83}, {"atoms": "Si2–F7", "group": "F", "length_ang": 1.729, "bond_order": 0.49, "charge": -0.66, "hydrogen_bonds_accepted": 0, "angle_from_the_leaving_atom": 171}]}, {"point": "saddle 4", "what": "Between the two ends of its descents, Si2–N5 breaks.", "unstable_mode_per_cm": "177i", "that_mode_mostly_changes": ["Si2–N5"], "free_energy_at_25_C_kJ_per_mol": {"ωB97M-V": 33.1, "PBE0-D3(BJ)": 39.5, "r²SCAN-D4": 27.9, "LC-ωPBE-D3(BJ)": 43.4, "CCSD(T)": 35.7, "ωB97M-V in C-PCM": 35.8}, "energy_without_thermal_terms_by_ωB97M-V_kJ_per_mol": -28.3, "note": "By ωB97M-V, with the thermal terms, it lies under a neighbouring minimum, and so is no barrier from that side.", "centre": "Si2", "centre's_charge": 1.88, "centre's_neighbours": [{"atoms": "Si2–N5", "group": "NH₂(Si), which leaves", "length_ang": 2.374, "bond_order": 0.2, "charge": -0.97, "hydrogen_bonds_accepted": 0}, {"atoms": "Si2–O1", "group": "O", "length_ang": 1.586, "bond_order": 0.96, "charge": -1.08, "hydrogen_bonds_accepted": 2, "angle_from_the_leaving_atom": 87}, {"atoms": "Si2–O3", "group": "OH", "length_ang": 1.675, "bond_order": 0.68, "charge": -0.92, "hydrogen_bonds_accepted": 0, "angle_from_the_leaving_atom": 80}, {"atoms": "Si2–O4", "group": "OH", "length_ang": 1.675, "bond_order": 0.69, "charge": -0.93, "hydrogen_bonds_accepted": 0, "angle_from_the_leaving_atom": 79}, {"atoms": "Si2–F7", "group": "F", "length_ang": 1.695, "bond_order": 0.52, "charge": -0.64, "hydrogen_bonds_accepted": 0, "angle_from_the_leaving_atom": 171}]}, {"point": "the products' complex", "molecules": "SiH₂O₃F⁻ + SiH₅N + 2 H₂O", "free_energy_at_25_C_kJ_per_mol": {"ωB97M-V": -12.7, "PBE0-D3(BJ)": -14.8, "r²SCAN-D4": -22.7, "LC-ωPBE-D3(BJ)": -4.3, "CCSD(T)": -15.4, "ωB97M-V in C-PCM": -11.1}, "energy_without_thermal_terms_by_ωB97M-V_kJ_per_mol": -70.5, "centre": "Si2", "centre's_charge": 1.92, "centre's_neighbours": [{"atoms": "Si2–N5", "group": "NH₂(Si), which leaves", "length_ang": 3.674, "bond_order": 0, "charge": -1.01, "hydrogen_bonds_accepted": 1}, {"atoms": "Si2–O1", "group": "OH", "length_ang": 1.658, "bond_order": 0.7, "charge": -0.94, "hydrogen_bonds_accepted": 0}, {"atoms": "Si2–O3", "group": "O", "length_ang": 1.573, "bond_order": 1.0, "charge": -1.1, "hydrogen_bonds_accepted": 2}, {"atoms": "Si2–O4", "group": "OH", "length_ang": 1.641, "bond_order": 0.74, "charge": -0.96, "hydrogen_bonds_accepted": 0}, {"atoms": "Si2–F7", "group": "F", "length_ang": 1.636, "bond_order": 0.58, "charge": -0.61, "hydrogen_bonds_accepted": 0}]}], "barrier": {"at_25_C_kJ_per_mol": {"ωB97M-V": 50.6, "PBE0-D3(BJ)": 54.0, "r²SCAN-D4": 49.4, "LC-ωPBE-D3(BJ)": 55.2, "CCSD(T)": 51.5, "ωB97M-V in C-PCM": 57.4}, "range_over_the_methods_kJ_per_mol": 8.0, "that_range_as_percent_of_ωB97M-V's_barrier": 16, "by_ωB97M-V_it_runs": "from the reactants' complex to saddle 2", "its_parts_by_ωB97M-V_kJ_per_mol": {"energy_in_a_vacuum": 64.4, "the_continuum": -10.1, "zero_point_energy": -7.5, "thermal_enthalpy": -2.8, "minus_T_times_entropy": 6.6}, "the_same_rise_by_the_structures'_B3LYP-D4_kJ_per_mol": 71.1}, "rates": [{"celsius": 25, "barrier_by_ωB97M-V_kJ_per_mol": 50.6, "log10_of_the_rate_per_second_with_1_mol_per_L_of_etchant": {"ωB97M-V": 3.9, "PBE0-D3(BJ)": 3.3, "r²SCAN-D4": 4.1, "LC-ωPBE-D3(BJ)": 3.1, "CCSD(T)": 3.8, "ωB97M-V in C-PCM": 2.7}, "log10_of_the_dilute_rate_constant_from_the_separate_reactants_by_ωB97M-V_L_per_mol_s": 4.0}, {"celsius": 80, "barrier_by_ωB97M-V_kJ_per_mol": 61.2, "log10_of_the_rate_per_second_with_1_mol_per_L_of_etchant": {"ωB97M-V": 3.8, "PBE0-D3(BJ)": 3.8, "r²SCAN-D4": 5.4, "LC-ωPBE-D3(BJ)": 3.1, "CCSD(T)": 3.6, "ωB97M-V in C-PCM": 3.6}}], "another_path": {"mechanism": "associative: the centre takes a new group, and the bond breaks afterwards", "points": ["the reactants' complex", "saddle 1", "intermediate 1", {"point": "saddle 5", "what": "Between the two ends of its descents, H13 moves from O8 to N5 and H18 moves from O4 to O8.", "unstable_mode_per_cm": "808i", "that_mode_mostly_changes": ["O8–H13", "N5–H13"], "free_energy_at_25_C_kJ_per_mol": {"ωB97M-V": 55.4, "PBE0-D3(BJ)": 51.7, "r²SCAN-D4": 41.1, "LC-ωPBE-D3(BJ)": 58.3, "CCSD(T)": 56.3, "ωB97M-V in C-PCM": 55.1}, "energy_without_thermal_terms_by_ωB97M-V_kJ_per_mol": -4.0, "centre": "Si2", "centre's_charge": 1.88, "centre's_neighbours": [{"atoms": "Si2–N5", "group": "NH₂(Si), which leaves", "length_ang": 1.928, "bond_order": 0.47, "charge": -1.04, "hydrogen_bonds_accepted": 0}, {"atoms": "Si2–O1", "group": "OH", "length_ang": 1.68, "bond_order": 0.68, "charge": -0.91, "hydrogen_bonds_accepted": 0, "angle_from_the_leaving_atom": 88}, {"atoms": "Si2–O3", "group": "OH", "length_ang": 1.684, "bond_order": 0.69, "charge": -0.93, "hydrogen_bonds_accepted": 0, "angle_from_the_leaving_atom": 88}, {"atoms": "Si2–O4", "group": "OH", "length_ang": 1.673, "bond_order": 0.7, "charge": -0.92, "hydrogen_bonds_accepted": 1, "angle_from_the_leaving_atom": 92}, {"atoms": "Si2–F7", "group": "F", "length_ang": 1.731, "bond_order": 0.49, "charge": -0.66, "hydrogen_bonds_accepted": 0, "angle_from_the_leaving_atom": 177}], "other_changing_bonds": [{"atoms": "N5–H13", "length_ang": 1.211, "bond_order": 0.52}, {"atoms": "O8–H13", "length_ang": 1.321, "bond_order": 0.34}, {"atoms": "O8–H18", "length_ang": 1.669, "bond_order": 0.14}]}, "intermediate 3", "saddle 4", "the products' complex"], "barrier_at_25_C_kJ_per_mol": {"ωB97M-V": 55.9, "PBE0-D3(BJ)": 55.5, "r²SCAN-D4": 50.5, "LC-ωPBE-D3(BJ)": 58.3, "CCSD(T)": 56.3, "ωB97M-V in C-PCM": 61.1}}, "net_reaction": {"about": "That bond's reaction with the neutral reagent, between separate molecules in the continuum with no explicit water, each at 1 mol/L but for water, which is pure. Against eight measured equilibria, ωB97M-V's net reactions are 28 kJ/mol (109%) too favourable for the four in which HF replaces a borate's OH, and 6 (47%) off on average for the rest. Against the NBS tables (Wagman et al., J. Phys. Chem. Ref. Data 11, Suppl. 2, 1982), ωB97M-V in SMD hydrates a lone HF 14 kJ/mol (43%) too weakly, and a water 4 kJ/mol (16%) too strongly, which by itself makes the side with HF too high.", "smiles": "F + O[Si](O)(O)N[SiH3] >> N[SiH3] + O[Si](O)(O)F", "free_energy_at_25_C_kJ_per_mol": {"ωB97M-V": -71.6, "PBE0-D3(BJ)": -68.0, "r²SCAN-D4": -76.7, "LC-ωPBE-D3(BJ)": -66.6, "CCSD(T)": -71.5, "ωB97M-V in C-PCM": -73.3}, "energy_without_thermal_terms_by_ωB97M-V_kJ_per_mol": -62.4}, "other_saddles_or_held_points": {"about": "These are the structures' own B3LYP-D4 energies, with no thermal terms, above the reactants' complex. None is on the paths above.", "list": [{"between": ["the products' complex", "intermediate 2"], "is_a_saddle": true, "energy_kJ_per_mol": 74.1, "changing_bonds_ang": ["Si–N 2.11", "O–H 1.17", "O–H 1.25"]}, {"between": ["the products' complex", "intermediate 1"], "is_a_saddle": true, "energy_kJ_per_mol": 87.0, "changing_bonds_ang": ["Si–N 1.96", "N–H 1.20", "O–H 1.66", "O–H 1.33"]}]}, "starts_in_the_search": 10002, "series": ["Si–NHSiH₃, with NH₂ or OH on the centre, in which what changes is the number of OH groups on the centre", "Si–NHSiH₃, with OH or F on the centre, in which what changes is the number of F groups on the centre", "Si(OH)–NHSiH₃, with OH or NHSiH₃ on the centre, in which what changes is the number of NHSiH₃ groups on the centre", "Si(OH)₃ bound to N, in which what changes is the group that leaves", "Si(OH)₃ bound to SiH₃ through a bridge, in which what changes is the bridge", "Si(OH)₃–NHSiH₃ with each etchant"], "structures_ang": {"the separate cluster": ["O 0.000 -0.064 -2.437", "Si -0.489 0.270 -0.905", "O 0.130 1.678 -0.326", "O -2.114 0.338 -1.137", "N 0.019 -0.865 0.258", "Si 0.918 -0.615 1.723", "H 0.947 -0.204 -2.588", "H -0.049 2.507 -0.793", "H -2.675 0.465 -0.358", "H -0.240 -1.836 0.075", "H 2.266 -0.049 1.460", "H 1.068 -1.937 2.377", "H 0.219 0.311 2.650"], "the reactants' complex": ["O -1.345 -0.430 0.107", "Si -0.109 0.567 -0.327", "O 0.704 0.014 -1.646", "O 0.941 0.738 0.925", "N -0.853 2.047 -0.738", "Si -2.443 2.616 -0.356", "F 2.009 -1.532 1.521", "O -0.384 -2.516 1.572", "O 2.613 -1.809 -0.973", "H -1.091 -1.227 0.642", "H 1.436 -0.636 -1.477", "H 1.410 -0.100 1.216", "H -0.292 2.683 -1.305", "H -2.748 2.435 1.086", "H -2.501 4.060 -0.692", "H -3.510 1.917 -1.122", "H 0.573 -2.225 1.581", "H -0.393 -3.355 1.087", "H 2.465 -1.752 0.015", "H 3.519 -1.496 -1.116"], "saddle 1": ["O -2.228 2.153 -1.081", "Si -1.326 0.904 -0.409", "O -1.781 1.060 1.184", "O -2.024 -0.396 -1.179", "N 0.232 1.426 -0.900", "Si 1.786 0.712 -0.675", "F -0.073 -0.722 0.466", "O 0.817 -0.911 2.945", "O 0.366 -3.134 -0.512", "H -3.181 2.114 -0.925", "H -1.372 0.401 1.764", "H -1.641 -1.246 -0.916", "H 0.230 2.296 -1.431", "H 2.730 1.635 -1.374", "H 1.970 -0.617 -1.312", "H 2.255 0.638 0.731", "H 1.513 -0.243 3.029", "H 0.517 -0.836 2.005", "H 0.970 -3.011 -1.259", "H 0.239 -2.223 -0.147"], "intermediate 1": ["O 1.094 0.624 -1.291", "Si 1.119 -0.186 0.262", "O 0.814 -1.698 -0.460", "O 2.749 0.199 0.493", "N -0.183 0.803 0.849", "Si -0.962 0.705 2.379", "F 1.117 -0.999 1.849", "O -1.203 0.992 -2.624", "O -1.546 -1.738 -1.955", "H 1.769 0.309 -1.907", "H 0.786 -2.416 0.189", "H 3.099 -0.156 1.323", "H -0.545 1.506 0.207", "H -2.038 1.737 2.385", "H -1.616 -0.603 2.648", "H -0.075 0.998 3.538", "H -0.345 0.907 -2.122", "H -0.718 -1.779 -1.424", "H -1.744 1.597 -2.095", "H -1.574 -0.800 -2.243"], "saddle 2": ["O 0.586 -2.021 -0.819", "Si 1.038 -1.171 0.547", "O -0.133 -0.798 1.697", "O 2.641 -0.683 0.730", "N 0.668 0.527 -0.265", "Si 0.160 1.883 0.736", "F 1.396 -2.665 1.355", "O -3.337 0.210 -0.834", "O -0.984 -0.146 -2.029", "H 0.063 -1.490 -1.462", "H -0.244 -1.477 2.377", "H 3.193 -1.357 1.152", "H 1.494 0.798 -0.808", "H 0.919 1.979 2.005", "H 0.403 3.132 -0.035", "H -1.290 1.789 1.016", "H -3.125 0.751 -0.059", "H -0.813 0.339 -2.849", "H -0.176 0.299 -1.149", "H -2.460 0.100 -1.308"], "intermediate 2": ["O -0.052 -0.950 -2.447", "Si 0.829 -0.499 -1.094", "O 1.348 -1.637 -0.019", "O 1.003 1.126 -0.689", "N -0.941 -0.381 -0.170", "Si -1.901 1.114 -0.346", "F 2.298 -0.517 -1.972", "O 1.172 1.294 2.236", "O 0.153 -1.150 2.218", "H 0.497 -1.093 -3.231", "H 0.899 -1.606 0.892", "H -1.486 -1.187 -0.494", "H -0.733 -0.596 0.848", "H -1.428 2.106 0.637", "H -3.318 0.777 -0.063", "H -1.792 1.620 -1.729", "H 1.166 1.398 1.265", "H 0.776 0.381 2.362", "H -0.293 -1.737 2.843", "H 1.804 1.537 -1.047"], "saddle 3": ["O -0.077 -0.917 -2.410", "Si 0.814 -0.525 -1.043", "O 1.207 -1.661 0.040", "O 0.999 1.101 -0.628", "N -1.058 -0.296 -0.176", "Si -1.945 1.220 -0.514", "F 2.291 -0.551 -1.913", "O 0.977 1.217 2.269", "O 0.288 -1.390 2.273", "H 0.476 -1.068 -3.190", "H 0.782 -1.579 1.118", "H -1.597 -1.113 -0.480", "H -0.933 -0.427 0.837", "H -1.503 2.246 0.449", "H -3.395 0.962 -0.334", "H -1.697 1.633 -1.909", "H 1.025 1.331 1.300", "H 0.736 0.252 2.369", "H 0.790 -1.929 2.900", "H 1.821 1.492 -0.959"], "intermediate 3": ["O -0.132 -0.370 1.091", "Si 0.825 0.720 0.416", "O 1.901 0.301 -0.816", "O 0.543 2.370 0.631", "N -0.512 0.952 -1.184", "Si -0.580 -0.390 -2.358", "F 2.084 0.715 1.601", "O -2.558 -0.930 0.404", "O 0.515 -1.728 3.201", "H -0.268 1.829 -1.657", "H 2.787 0.098 -0.486", "H 1.067 2.739 1.356", "H -1.427 1.115 -0.755", "H 0.398 -0.094 -3.427", "H -0.271 -1.671 -1.698", "H -1.941 -0.451 -2.946", "H -1.596 -0.724 0.670", "H -2.546 -1.854 0.116", "H 1.406 -1.459 3.464", "H 0.305 -1.168 2.377"], "saddle 4": ["O -0.228 -0.134 1.123", "Si 0.942 0.703 0.454", "O 2.090 -0.052 -0.503", "O 0.714 2.324 0.098", "N -0.256 0.534 -1.589", "Si -0.237 -1.064 -2.321", "F 1.979 0.968 1.768", "O -2.587 -0.699 0.194", "O -0.497 -0.341 3.713", "H 0.147 1.254 -2.193", "H 2.931 -0.197 -0.044", "H 1.146 2.914 0.733", "H -1.190 0.850 -1.323", "H 0.941 -1.134 -3.217", "H -0.148 -2.117 -1.288", "H -1.461 -1.309 -3.128", "H -1.659 -0.492 0.543", "H -2.629 -1.664 0.151", "H 0.350 -0.101 4.114", "H -0.347 -0.244 2.716"], "the products' complex": ["O -0.563 2.410 0.972", "Si -0.267 1.024 1.832", "O -1.337 -0.075 1.483", "O 1.312 0.600 1.694", "N 1.721 -0.882 -0.599", "Si 1.263 0.032 -2.008", "F -0.344 1.482 3.401", "O -0.643 -2.444 0.511", "O -2.959 0.227 -0.597", "H 0.092 3.121 1.043", "H -2.369 0.373 -1.351", "H 1.538 0.082 0.866", "H 2.669 -1.265 -0.599", "H -0.129 0.496 -1.802", "H 1.321 -0.729 -3.286", "H 2.175 1.196 -2.125", "H -0.906 -1.552 0.889", "H -2.341 0.139 0.187", "H 1.059 -1.620 -0.325", "H -1.292 -2.615 -0.187"], "saddle 5": ["O 1.701 0.073 -1.167", "Si 0.048 -0.129 -0.949", "O -0.690 -1.636 -1.090", "O -0.874 1.202 -0.529", "N 0.418 -0.556 0.894", "Si 1.995 -1.197 1.357", "F -0.250 0.188 -2.625", "O -0.300 1.575 2.026", "O -3.440 1.373 -1.428", "H 1.956 0.305 -2.071", "H -1.041 -1.801 -1.977", "H -0.313 -1.202 1.212", "H 0.170 0.448 1.522", "H 1.858 -1.787 2.715", "H 2.980 -0.096 1.426", "H 2.468 -2.263 0.444", "H 0.443 2.192 2.097", "H -0.773 1.482 0.429", "H -2.510 1.303 -1.095", "H -3.846 0.526 -1.192"]}, "run_times": ["search by a learned potential (OrbMol-v2) plus a model of solvation, 2 runs (13 to 20 atoms): 157 to 1,104 s each on 16 vCPUs (AMD EPYC, Intel Xeon).", "convergence of saddles, with the descents to their ends, by B3LYP-D4 in C-PCM water, in PySCF, 7 runs (20 atoms): 283 to 462 s each on 8 vCPUs (AMD EPYC, Intel Xeon).", "relaxation of the lowest candidates by B3LYP-D4 in C-PCM water, in PySCF, 6 runs (20 atoms): 25 to 346 s each on 8 vCPUs (AMD EPYC, Intel Xeon).", "vibrations by B3LYP-D4 in C-PCM water, in PySCF, 10 runs (20 atoms): 315 to 507 s each on 16 vCPUs (AMD EPYC, Intel Xeon).", "def2-TZVPD single points in PySCF, in four functionals in SMD water, and in ωB97M-V also in C-PCM and a vacuum, 16 runs (2 to 20 atoms): 11 to 527 s each on 4 vCPUs (AMD EPYC, Intel Xeon).", "relaxation of the lowest candidates by B3LYP-D4 in C-PCM water, in PySCF, 5 runs (2 to 13 atoms): 12 to 172 s each on 4 vCPUs (AMD EPYC, Intel Xeon).", "vibrations by B3LYP-D4 in C-PCM water, in PySCF, 5 runs (2 to 13 atoms): 7 to 272 s each on 4 vCPUs (AMD EPYC).", "search by a learned potential (OrbMol-v2) plus a model of solvation, 4 runs (2 to 8 atoms): 11 to 398 s each on 4 vCPUs (AMD EPYC)."]}